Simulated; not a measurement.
{"material": "amorphous Sb₂₂Ag₉Te₆₉", "family": "selector and phase-change alloys", "design": {"base": "Te", "second": "Sb", "second_percent": 22, "third": "Ag", "third_percent": 9, "fourth": null, "fourth_percent": 0}, "nominal_atomic_percent": {"Ag": 9.0, "Sb": 22.0, "Te": 69.0}, "method": "One cell of this glass, which learned potentials quenched from the melt and DFT then relaxed. One cell's values scatter about the glass's. The melts were cooled under a load, which was chosen to bring six trial glasses near their measured densities. So fast a quench leaves more disorder than a real glass has, and the composition may really crystallise or unmix. VASP then calculated the cells in r²SCAN+rVV10 at one k-point, without spin. A cell counts as relaxed if no force is over 0.15 eV/Å. A learned potential proposes how the ions follow a strain or a field, and directions in which it slides are pinned. That can leave one cell's modulus a fifth too high. The moduli are Voigt's averages, an upper bound. Neighbours are counted within 0.4 Å of the sum of their covalent radii but not across four-membered rings, and their means are over the atoms. The mean bond length averages each kind of bond's median. The formation energy is from the elements' crystals and molecules, whose runs had their own cutoff and k-meshes, with no correction. The electrons' responses are plain r²SCAN's. The spectrum is of independent electrons on a finer mesh, with the empty bands raised by HSE06's shift. Tauc's line is fitted where α is 100,000 to 400,000 per cm. The index is at 1550 nm, from that spectrum alone. The index leaves out the defects' absorption, below the Tauc gap or under 0.25 eV in r²SCAN. A nearly gapless cell's index can be a fifth from the others'.", "check_against_measurements": {"summary": "Against measurements on chalcogenide films and glasses, this method's mean error, and its root-mean-square error in a change, were: density 3% low and 4% (32 cases, and 1 with no value); Young's modulus 14% low and 20% (32 cases); index 7% high and 11% (18 cases); dielectric constant κ 4% high and 24% (8 cases, and 2 with no value); Tauc gap 22% low and 29% (27 cases). Over amorphous materials of all sorts, they were 1% high and 2% for 50 bond lengths, and 1% high and 13% for 53 coordination numbers. Between like materials the Tauc gap did no better than predicting no change. There were too few cases to judge dielectric constant κ. No formation energy or thermal conductivity was compared.", "properties": {"density": {"bar": "met", "least_change_taken_as_resolved": "10%"}, "Young's modulus": {"bar": "missed, with an error in a change of 20%, against a bar of 13% and 44% for predicting no change", "least_change_taken_as_resolved": "22%"}, "refractive index": {"bar": "missed, with an error in a change of 11%, against a bar of 3.5% and 22% for predicting no change", "least_change_taken_as_resolved": "13%"}, "mean bond length": {"bar": "missed, with an error in a change of 2.7% among films, against a bar of 2% and 22% for predicting no change", "least_change_taken_as_resolved": "4%"}, "mean coordination number": {"bar": "missed, with an error in a change of 13% (15% among films), against a bar of 10% and 69% for predicting no change", "least_change_taken_as_resolved": "17%"}}, "failed": {"Tauc gap, between like materials": "an error in a change of 29%, against a bar of 9% and 24% for predicting no change"}}, "atoms_in_the_cell": {"Ag": 9, "Sb": 23, "Te": 71}, "density_g_per_cm3": 6.069, "youngs_modulus_gpa": 19.674, "mean_coordination": 3.029, "mean_bond_length_angstrom": 2.888, "formation_energy_ev_per_atom": 0.043, "refractive_index": 5.154, "tauc_gap_ev": 0.522, "bulk_modulus_gpa": 19.745, "shear_modulus_gpa": 7.374, "hse06_gap_between_levels_at_gamma_ev": 0.365, "failures": ["It gave no response to a field. Its gap in r²SCAN is under 0.25 eV, which is too narrow for a finite field."], "structure_from_the_learned_potential": {"cubic_cell_side_angstrom": 14.94, "positions_angstrom": {"Ag": [[0.995, 7.245, 0.87], [8.707, 12.655, 11.076], [1.5, 13.989, 4.605], [13.151, 10.399, 0.239], [3.684, 12.788, 12.138], [9.838, 9.026, 11.405], [0.368, 5.008, 8.032], [7.417, 14.163, 6.767], [6.559, 1.032, 0.397]], "Sb": [[5.415, 5.752, 5.259], [2.273, 1.801, 12.887], [10.164, 12.532, 5.129], [7.23, 12.492, 13.998], [5.204, 12.281, 9.574], [1.57, 7.875, 8.045], [10.989, 7.939, 5.412], [5.029, 3.299, 10.417], [10.116, 5.517, 12.847], [9.606, 5.747, 2.32], [14.363, 0.283, 10.397], [1.333, 11.622, 8.633], [1.161, 8.714, 11.699], [4.897, 4.479, 13.129], [12.203, 14.51, 1.961], [5.993, 5.547, 1.078], [10.499, 1.905, 14.099], [11.928, 3.753, 6.11], [11.221, 3.364, 10.239], [6.879, 9.611, 7.087], [12.976, 5.225, 0.058], [10.545, 6.457, 9.076], [11.283, 0.218, 7.984]], "Te": [[1.948, 11.321, 13.702], [3.413, 9.633, 9.382], [2.921, 4.561, 6.904], [11.565, 11.82, 2.692], [3.948, 1.761, 1.304], [4.025, 0.091, 3.872], [2.969, 7.565, 3.331], [9.58, 5.222, 5.234], [7.95, 3.187, 13.661], [14.228, 8.145, 13.833], [13.482, 13.179, 14.588], [8.32, 2.612, 10.9], [6.132, 1.636, 7.283], [12.509, 10.272, 6.531], [6.296, 11.573, 3.062], [13.613, 4.066, 12.436], [7.956, 14.074, 4.0], [6.464, 2.721, 4.698], [8.513, 10.016, 4.762], [0.289, 10.436, 2.314], [14.86, 12.483, 11.524], [9.322, 1.627, 4.522], [11.837, 0.282, 5.026], [10.441, 10.017, 13.979], [5.486, 12.106, 6.752], [11.538, 0.535, 10.974], [0.219, 0.723, 6.519], [3.689, 7.609, 0.134], [14.432, 4.682, 3.908], [14.155, 11.765, 4.557], [2.051, 4.567, 13.404], [6.845, 14.597, 10.316], [5.24, 13.288, 0.967], [1.143, 13.708, 0.656], [1.54, 3.044, 4.881], [13.68, 2.82, 8.618], [12.979, 6.292, 6.98], [4.759, 5.883, 9.146], [4.91, 7.232, 12.506], [10.292, 9.28, 8.479], [9.716, 2.759, 7.837], [3.764, 4.355, 2.423], [1.927, 11.434, 5.768], [14.376, 1.508, 13.342], [9.04, 7.285, 14.728], [3.59, 0.536, 6.608], [2.777, 13.934, 9.553], [1.571, 6.152, 10.351], [7.699, 3.424, 1.86], [7.121, 5.783, 7.565], [0.111, 7.865, 3.486], [9.223, 14.724, 0.451], [2.287, 2.525, 10.139], [11.58, 3.146, 1.479], [7.12, 7.2, 3.17], [0.578, 4.441, 1.184], [12.397, 11.353, 10.891], [8.277, 6.526, 10.981], [8.309, 10.741, 1.026], [12.171, 7.019, 11.378], [14.28, 9.068, 9.486], [5.581, 10.508, 12.726], [13.884, 13.552, 7.971], [11.867, 7.799, 2.741], [10.795, 12.695, 12.861], [5.283, 0.143, 12.597], [7.365, 10.255, 10.51], [3.952, 10.42, 0.549], [4.515, 8.495, 5.801], [14.887, 0.419, 2.656], [9.459, 13.041, 8.266]]}}, "structure_relaxed_by_dft": {"cubic_cell_side_angstrom": 15.198, "positions_angstrom": {"Ag": [[0.793, 7.406, 0.768], [8.999, 12.952, 11.27], [1.651, 14.214, 5.049], [14.309, 10.962, 0.473], [3.727, 13.141, 12.271], [10.101, 9.317, 11.445], [0.297, 5.227, 8.351], [7.475, 14.176, 6.867], [6.659, 0.808, 1.428]], "Sb": [[5.198, 6.014, 5.198], [2.748, 2.081, 13.293], [10.372, 12.45, 5.306], [7.383, 12.744, 14.389], [5.184, 12.231, 9.385], [1.468, 8.343, 8.337], [11.084, 7.941, 5.495], [5.239, 3.768, 10.168], [10.207, 5.434, 12.859], [9.675, 5.955, 2.28], [14.918, 0.462, 10.37], [1.292, 12.108, 9.049], [1.126, 9.006, 12.305], [5.32, 4.803, 12.955], [12.341, 14.562, 2.207], [5.875, 5.428, 1.023], [10.404, 1.462, 14.233], [11.906, 3.791, 6.144], [12.041, 3.451, 10.685], [6.778, 9.359, 7.126], [12.906, 5.039, 14.948], [10.608, 6.684, 9.058], [11.548, 0.385, 8.229]], "Te": [[1.858, 11.661, 13.712], [3.441, 9.956, 9.831], [2.761, 4.937, 6.854], [11.865, 11.814, 2.833], [3.939, 1.522, 1.787], [4.172, 14.904, 4.075], [2.815, 7.38, 2.819], [9.645, 5.279, 5.223], [8.042, 3.014, 13.886], [14.265, 8.582, 14.2], [13.481, 13.51, 14.861], [8.287, 2.424, 11.074], [6.362, 1.545, 7.205], [12.754, 10.285, 6.677], [6.518, 11.544, 3.133], [14.287, 4.155, 12.601], [8.209, 14.037, 4.097], [6.942, 2.564, 4.607], [8.528, 9.635, 4.891], [0.819, 10.841, 2.698], [14.93, 13.086, 11.882], [9.527, 1.414, 4.625], [12.045, 14.81, 5.333], [10.316, 9.805, 14.145], [5.586, 12.142, 6.63], [12.205, 0.66, 11.263], [0.137, 1.05, 6.345], [3.601, 7.743, 14.892], [14.378, 5.125, 3.812], [14.368, 11.826, 4.834], [2.567, 4.858, 13.671], [7.175, 15.017, 10.963], [5.395, 13.295, 1.159], [0.965, 14.436, 0.384], [1.186, 3.407, 4.851], [14.07, 2.892, 8.671], [13.226, 6.251, 6.928], [4.42, 6.316, 9.039], [5.6, 7.628, 12.735], [10.352, 9.534, 8.629], [10.075, 3.034, 8.243], [3.627, 4.249, 2.498], [1.807, 11.677, 6.204], [15.193, 1.631, 13.843], [9.013, 7.199, 14.741], [3.711, 1.123, 6.355], [3.124, 14.224, 9.669], [1.657, 6.412, 10.429], [7.791, 3.473, 1.727], [6.951, 6.149, 7.47], [0.228, 8.175, 3.616], [9.204, 14.888, 0.853], [2.708, 2.58, 10.484], [11.723, 2.849, 1.122], [7.107, 7.288, 2.952], [0.165, 4.644, 1.166], [12.548, 11.82, 11.255], [8.298, 6.013, 10.792], [8.324, 10.634, 0.969], [12.088, 7.196, 11.453], [14.645, 9.513, 9.974], [5.658, 10.868, 12.881], [14.308, 14.016, 8.114], [11.866, 7.91, 2.788], [10.861, 12.681, 13.352], [5.501, 15.14, 13.175], [7.636, 10.562, 10.85], [3.761, 10.489, 0.345], [4.49, 8.739, 5.558], [15.144, 0.03, 2.872], [9.643, 13.556, 8.515]]}}, "run_times": ["melt and quench on the learned potential PET-MAD-S 1.6 (with VASP's single points, to correct its pressure), 6 runs (97 to 103 atoms): 4,858 to 7,178 s each on 4 vCPUs (AMD EPYC, Intel Xeon).", "r²SCAN+rVV10 relaxation in VASP, 6 runs (97 to 103 atoms): 1,146 to 2,031 s each on 16 vCPUs (AMD EPYC).", "r²SCAN response to a field in VASP, with no result, 3 runs: 110 to 197 s each on 16 vCPUs (AMD EPYC).", "r²SCAN+rVV10 elastic constants in VASP, 6 runs (97 to 103 atoms): 1,099 to 1,792 s each on 16 vCPUs (AMD EPYC, Intel Xeon).", "HSE06 levels in VASP, 4 runs (97 to 103 atoms): 269 to 327 s each on 16 vCPUs (AMD EPYC, Intel Xeon).", "r²SCAN optical spectrum in VASP, 4 runs (97 to 103 atoms): 590 to 815 s each on 16 vCPUs (AMD EPYC).", "r²SCAN response to a field in VASP (97 atoms): 10,049 s on 16 vCPUs (AMD EPYC)."]}